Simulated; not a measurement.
{"formula": "SrMoON2", "space_group": "Pmc2_1", "property": "spin–orbit splittings at the band edges", "method": {"name": "r²SCAN with spin–orbit coupling", "program": "dft", "known_error": "In our tests on 11 semiconductors with no atom heavier than tellurium, r²SCAN's split-off energies were typically 5% under the measured ones (in Carrier and Wei, arXiv:cond-mat/0403409), while its gaps are usually too narrow, and its spin splittings have had only one test against measurement (Sakano et al., arXiv:1205.3005)."}, "notes": ["The bands, and so the gap, were made self-consistent with spin–orbit coupling, with no atom moved.", "Coordinates of k are in the reciprocal axes of the conventional cell."], "caution": "Some of these results are doubtful; see the notes after them.", "values": {"r²SCAN_gap_without_the_coupling_eV": 0.83, "r²SCAN_gap_with_the_coupling_eV": 0.83, "valence_top_at": "near k = (0.5, 0.5, 0.46)", "conduction_bottom_at": "near k = (0, 0.04, 0)", "valence_spin_splitting_meV": 0, "conduction_spin_splitting_meV": 3, "conduction_spin_splitting_coefficient_α_eV_Å": 0.14}, "structure": {"cell": {"a": 3.722, "b": 6.117, "c": 5.998}, "sites": [["Sr", "2b", 0.5, 0.1789, 0], ["Mo", "2a", 0, 0.3084, 0.5001], ["O", "2a", 0, 0.073, 0.7069], ["N", "2a", 0, 0.4574, 0.168], ["N", "2b", 0.5, 0.2494, 0.4243]], "relaxed_in": "r²SCAN", "starting_structure": "a calculated one from the Open Quantum Materials Database"}, "ground_state": {"method": "r²SCAN", "program": "dft", "energy_above_hull_meV_per_atom": 29, "magnetic_order": "none"}, "notes_on_the_results": {"notes": ["r²SCAN's gap with the coupling, 0.83 eV, is well under HSE06's with spin–orbit coupling, 1.41, which can make the spin splittings many times too large.", "Without the coupling, neither edge is a threefold level that lies clear of the other bands, so no split-off energy is given.", "Spins at the valence edge: the band's two branches lie within 1 meV of each other. The edge lies 0.044 Å⁻¹ from the zone-boundary point k = (0.5, 0.5, 0.5), where time reversal makes them meet, and 6.3 meV higher than the band there. That is more than the splitting, so the edge has been moved by something else, and no linear coefficient describes it.", "Spins at the conduction edge: the band's two branches lie 2.9 meV apart. The edge lies 0.043 Å⁻¹ from Γ, where time reversal makes them meet, and under 1 meV lower than the band there. Near Γ they part by 2αk, with a linear coefficient α of 0.14 eV Å along [1 0 0] and next to nothing across it. The edge was found in a direction in which α is under 0.05 eV Å. The spins keep mostly to one axis, along [0 1 0]. Their component along it makes up 94% of their squared length, with each direction of k weighted by its splitting squared. Rashba's pattern makes up 27% of the spins' squared length, with the same weights.", "The remaining notes are on the crystal's structure and ground state.", "The crystal's relaxation began in space group Pmc2_1 with 20 atoms in the primitive cell, and ended within 0.03 Å of a smaller cell in that group.", "At its size, the gap in r²SCAN is typically 20 to 40% too narrow, by our tests, and can be under half the real one."]}, "run_times": {"this_property": ["r²SCAN+SOC single point with band energies (10 atoms, 120 k-points, with a search for the band edges over many further k-points): 37 s on 16 vCPUs (Intel Xeon)."]}}